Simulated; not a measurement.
{"formula": "HoHg3", "space_group": "P6_3/mmc", "property": "optical response and colour of a metal", "method": {"name": "r²SCAN", "program": "our DFT code", "known_error": "In our tests on 21 metals, its reflectance near 633 nm missed the measured one by 4 percentage points in the median, but by 19 to 28 in copper, TiN and AuAl₂, and in an earlier test by 38 in VN."}, "notes": ["The spectrum is that of independent particles, without local fields or spin–orbit coupling. The free electrons' damping isn't calculated, but taken as 0.1 eV. The transitions between bands are smeared by 0.1 eV, and their lifetimes, which would smooth peaks and dips, are left out.", "A reflectance is a flat surface's at normal incidence, and the colour is that of its mirror reflection in daylight. They and ε are means over polarisations. The film is free-standing and has that mean ε, and the sunlight is AM1.5G. The sphere is far smaller than the wavelength, and a value for a range is a mean over photon energy.", "The 4f electrons of Ho are held in the core, so every transition from or to them is missing.", "The lowest plasmon is taken as the first energy at which ε₁ rises through zero with an ε₂ under 2, or under 5 if that zero is sharp. The strongest peak of energy loss can lie far higher. Over 8 eV ε₁ often grazes zero, so the plasmon can be many eV wide, and another zero could have counted. Its energy hasn't been tested against measurement.", "The remaining notes are on the crystal's structure and ground state.", "Ho is calculated as trivalent, with its 4f electrons held in the core, so their moment and levels are left out. Its PAW file is pslibrary's, regenerated with an added f projector that was set by agreement with VASP.", "The ground state's values with spin–orbit coupling are our DFT code's without it, plus the changes that VASP finds in r²SCAN, since our DFT code can't add it with our PAW files that hold 4f electrons in the core."], "structure": {"cell": {"a": 6.568, "c": 4.922}, "sites": [["Ho", "2c", "1/3", "2/3", 0.25], ["Hg", "6h", 0.8335, 0.667, 0.25]], "relaxed_in": "r²SCAN", "starting_structure": "a calculated one from the Materials Project"}, "values": {"unscreened_plasma_energy_of_free_electrons_eV": 5.38, "least_unscreened_plasma_energy_over_polarisations_eV": 5.27, "polarisation_of_plasmon_and_onset": "none, as they are those of the mean ε", "lowest_plasmon_eV": 9.4, "interband_onset_eV": null, "reflectance_percent": {"450 nm": 60, "550 nm": 66, "633 nm": 73, "650 nm": 74}, "permittivity_at_633_nm": {"ε1": -15, "ε2": 14}, "interband_ε2": {"0.5 eV": 106, "0.75 eV": 62, "1 eV": 49, "1.25 eV": 34, "1.5 eV": 27, "2 eV": 13, "3 eV": 9.9, "5 eV": 5.3}, "plasmonic_quality_−ε1/ε2_at_633_nm": 1.1, "colour_CIELAB": {"L*": 85, "a*": 3, "b*": 6, "C*": 6}, "sunlight_absorbed_by_an_opaque_piece_percent": 28, "daylight_through_a_10_nm_film_percent": 30, "width_of_hyperbolic_range_eV": 0.0, "absorption_of_a_small_sphere_in_water_um2_per_um3": {"400 to 700 nm": 20, "700 to 1350 nm": 3.1}, "mean_interband_ε2_from_800_to_2500_nm": 50}, "ground_state": {"method": "r²SCAN", "program": "our DFT code", "energy_above_hull_meV_per_atom": 0, "magnetic_order_without_4f_moments": "none"}, "notes_on_the_results": {"notes": ["The free electrons' plasma energy is 5.38 eV (5.4 across c and 5.3 along c). With the transitions between bands, the lowest plasmon lies at 9.40 eV, where the mean ε₁ rises through zero and ε₂, with the free electrons' part, is 1.9.", "The mean ε₂ of the transitions between bands is already over 1 at 0.3 eV, the lowest energy that is looked at, so no onset is given. A clear window, in which it stays under 1 just above the plasmon, is looked for only where the plasmon lies under 5 eV.", "At 633 nm, depending on the polarisation, it reflects 76% across c and 68% along c, a contrast of 8 points.", "The absorption of a small sphere of it in water has no strong, clear peak between 0.5 and 5 eV, but rises to 99 μm² per μm³ by 5 eV. The sphere's plasmon needs ε₁ near −3.5 and a small ε₂."]}, "run_times": {"this_property": ["Our DFT code, r²SCAN single point with independent-particle optics (8 atoms, 441 k-points, 62 empty bands): 15 min on 4 vCPUs (AMD EPYC)."]}}